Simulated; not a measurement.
{"fragment": "Ti(N(CH3)2)2Cl2", "formula": "TiC4H12N2Cl2", "covered_by": "C2H5*, 8 in the cell, or 5.8 a nm²", "face": "γ-TiAl(110)", "about": "Part of a network of reactions for the thermal atomic layer deposition of TiAl on itself. The slab was cut from the crystal at rev-vdW-DF2's lattice (a = 2.808, c = 4.064 Å), and is 8.4 Å thick, with its lowest 57% of atoms held and Al outermost. Its indices are those of the usual four-atom cell, whose a is √2 times that one. In rev-vdW-DF2 it had the lowest surface energy, by only 1 to 3%, of 8 endings of 5 low-index faces that aren't polar, each in its smallest cell, at chemical potentials midway between those of the film's equilibria with its two neighbouring solids. In rev-vdW-DF2's tests of this slab with Cl, CO and an adatom, a finer k-mesh than the energies' moved an energy of adsorption by up to 0.02 eV (1.3%), a wider cell (where the site was the same) by 0.02 eV (1.4%), and more held layers by 0.09 eV (6.0%), where the percentages are of those energies' mean size. The film is taken to be this form of the crystal, though it may grow in another, or be amorphous. The clean slab has no moment in rev-vdW-DF2, but r²SCAN+rVV10 has a magnetic state that is 5 meV an atom lower, which isn't used.", "method": "Plane-wave PAW DFT in our DFT code. rev-vdW-DF2 made the structures and vibrations, from starts that learned potentials proposed, and r²SCAN+rVV10, optB88-vdW and RPBE are single points on those structures. optB88-vdW is close kin to rev-vdW-DF2, so their agreement shows little. RPBE has no dispersion, so it binds large fragments too weakly, to the slab and to each other. A star marks what is adsorbed. Energies are electronic, with no zero-point energy unless they say so. PET-MAD ran with D3 dispersion. The slab is Al48Ti36, with its lowest 48 atoms held, in a cell of 1.37 nm² by 30 Å, with a dipole correction. Its k-mesh is 2×2 shifted for structures and 3×3 for energies, which are extrapolated from a Gaussian smearing of 0.2 eV. Each energy had a search for lower electronic states. rev-vdW-DF2's also tested for a magnet, and the other methods have spin only where it found one. In a bond or a structure the slab's atoms are marked (s) and the layer's (l), and z is from the slab's highest atom under the layer alone. Atoms count as bonded within 1.22 times the sum of their covalent radii plus 0.1 Å, and hollows of different stacking aren't told apart. Wavenumbers are with the slab held still, so by the reduced mass the stretch of a bond to one of its atoms is too low, by up to about half where that atom is much the lighter. The layer is held still too, so the stretch of a heavy atom's bond to one of its light atoms can be several times too low. The layer's copies are spectators, and whatever the equation names is added to them. Every structure has that same count, which stay whole on the slab but are arranged anew, and its energy is taken against the layer alone, as its own search arranged it, which needn't be the lowest way. What is added can squeeze the spectators into the rest of a small cell, which can cost more than on a wide face at this coverage. Only a metal atom that is added, bare or in a complex, may bond to spectators, and not if one of its ligands is their like. Any other bond to one counts as another species, and so as another step. Whether such a layer would form, or last at a process's temperature, isn't tested here.", "the_layer_alone_in_rev-vdW-DF2": {"copies_by_their_bonds": {"C to 1 Al": 6, "C to 1 Al and 2 Ti; H to 1 Ti (×2)": 2}, "it_rebuilds_the_face": "It moves atoms of the slab by up to about 1.4 Å."}, "known_errors": ["Against 9 binding energies of H, O and small molecules on Ru, Rh and Ir, derived from measurements, the mean absolute error was 0.33 eV (29% of the mean size) in rev-vdW-DF2, 0.49 (43%) in r²SCAN+rVV10, 0.33 (29%) in optB88-vdW and 0.29 (25%) in RPBE. In rev-vdW-DF2, all of them were too strong. RPBE's error is mostly that of NH₃ and two alkanes, which it binds too weakly or not at all. In rev-vdW-DF2, 7 differences between them of over 0.2 eV (0.61 on average) were 25% off, and 100% had the right sign. So rev-vdW-DF2 missed our pass mark (0.2 eV and 25%, with differences under 50% off and 85% right in sign). Trends between faces are barely tested. No measured case had a halogen, a precursor or a large ligand, or was on Mo or a compound.", "In all 26 whole reactions that were checked against tabulated enthalpies (of metal halides, carbonyls and RuO₄), all four methods put the way from the gaseous precursor to the film too far uphill, by a mean 1.6 to 1.9 eV a molecule (47% to 57% of the mean size). Their spread doesn't show this error, and how it's shared among the steps is unknown.", "That check is of clean faces. Among spectators only two values were checked, water's binding among O on Ru and CO's barrier to burning among O on Rh (with 0.44 of a layer, against the measured 0.5), and the mean absolute error was 0.18 eV (20% of the mean size) in rev-vdW-DF2, 0.33 (37%) in r²SCAN+rVV10, 0.18 (21%) in optB88-vdW and 0.27 (30%) in RPBE. These are too few for a pass.", "A lower arrangement may exist. A fragment that is no step's reactant has seldom had such a start.", "Of 161 random states and tops on covered faces, a search twice as long from another seed found one lower by over 0.1 eV for 29 (18%), by 1.12 eV at most, and only a higher one for 25. It found one for 1 of the 2 that had none.", "In 14 random cases with no spin in the narrower cells, VASP's r²SCAN+rVV10 gave the saddles' heights over their two ends within 0.008 eV of this program's on average (1.0% of their mean size), and 0.04 eV at worst."], "search": "The learned potential PET-MAD relaxed 112 starts, and then 96 changes to the lowest. The starts brought the free molecule down onto the layer or into a hole in it, or took its poses from the clean face, so a lower form may lie behind a barrier. Some were set aside, as one of the slab's atoms left its site (19 starts); two spectators came within bonding distance (2 starts); a spectator rose out of contact with the slab (1 start); it broke up (1 start); a spectator broke up (1 start). Another learned potential relaxed the lowest again. DFT relaxed 4 of the proposed structures.", "reaction": "Ti(N(CH3)2)2Cl2(g) → Ti(N(CH3)2)2Cl2*", "its_energy_eV": {"covered": {"rev-vdW-DF2": -0.57, "r²SCAN+rVV10": -0.6, "optB88-vdW": -0.81, "RPBE": 0.27, "range": "1.08 eV, 192% of their mean size (0.24 eV without RPBE)", "signs": "differ, but only by RPBE's"}, "clean": {"rev-vdW-DF2": -2.32, "r²SCAN+rVV10": -2.51, "optB88-vdW": -2.41, "RPBE": -0.43}}, "rise_from_the_clean_face_eV": {"rev-vdW-DF2": 1.75, "r²SCAN+rVV10": 1.91, "optB88-vdW": 1.6, "RPBE": 0.7, "range": "1.21 eV, 81% of their mean size (0.31 eV without RPBE)", "signs": "agree"}, "in_rev-vdW-DF2": {"bonded": "it lies clear of the slab", "bonded_on_the_clean_face": "Ti to 4 Al and 1 Ti; N to 1 Al (×2); Cl to 1 Al (×2)", "bonds_to_the_slab_Å": "none, and the nearest contact is 4.42 Å", "own_bonds_Å": {"Ti1–N6": 1.87, "C2–N6": 1.46, "N6–C7": 1.45, "Ti1–N15": 1.88, "C11–N15": 1.45, "N15–C16": 1.46, "Ti1–Cl20": 2.25, "Ti1–Cl21": 2.25}, "bader_charge_e": 0.01, "bader_charges_e": {"Ti1": 1.93, "C2": 0.33, "N6": -1.1, "C7": 0.34, "C11": 0.35, "N15": -1.09, "C16": 0.33, "Cl20": -0.61, "Cl21": -0.61}, "work_function_eV": {"the_layer_alone": 4.12, "with_it": 4.46}, "wavenumbers_cm-1": "16 23 27 36 38 46 66 87 90 101 105 111 118 153 186 192 204 223 224 298 303 310 331 393 454 578 595 937 944 1036 1041 1047 1052 1096 1102 1134 1149 1240 1245 1382 1390 1406 1409 1414 1417 1427 1431 1432 1436 1451 1457 2873 2883 2885 2892 2922 2926 2932 2939 2980 3004 3024 3025", "to_the_nearest_spectators_Å": ["H13–H(l) 2.25", "H13–H(l) 2.78", "Cl20–H(l) 2.84"], "structure_Å": "Ti1 0.00 0.00 6.05; C2 -1.84 1.93 7.10; H3 -2.15 2.86 6.57; H4 -0.91 2.13 7.64; H5 -2.62 1.69 7.84; N6 -1.67 0.84 6.15; C7 -2.86 0.54 5.38; H8 -3.70 0.26 6.05; H9 -3.18 1.42 4.79; H10 -2.68 -0.30 4.69; C11 0.87 2.59 4.68; H12 -0.16 2.90 4.90; H13 1.01 2.66 3.59; H14 1.57 3.30 5.16; N15 1.10 1.24 5.15; C16 2.46 0.76 4.93; H17 2.60 -0.25 5.34; H18 3.19 1.43 5.42; H19 2.69 0.72 3.85; Cl20 -0.12 -1.92 4.87; Cl21 0.89 -0.30 8.09; H(l) 1.75 2.92 1.48; H(l) 1.39 4.97 2.10; H(l) -0.75 -2.32 2.12"}, "notes": ["Ti(N(CH3)2)2Cl2* is bound differently on the clean face (Ti to 4 Al and 1 Ti; N to 1 Al (×2); Cl to 1 Al (×2)), so the two faces' values are of unlike states."], "notes_on_the_results": {"doubts": ["Ti(N(CH3)2)2Cl2*, with the layer, moves an atom of the slab by about 1.43 Å, so it doesn't simply lie on the face as that was cut."]}, "run_times": ["a search for a fragment's layers with the learned potential PET-MAD (182 atoms): 8,131 s on 16 vCPUs (AMD EPYC).", "anneals by molecular dynamics, and relaxations with a learned potential, and not DFT (140 atoms): 118 s on one shared H100.", "relaxations with a learned potential, and not DFT, 2 runs (140 to 161 atoms): 2 to 3 s each on one shared H100.", "rev-vdW-DF2 relaxation of a slab in our DFT code, 8 runs (140 to 161 atoms): 117 to 1,440 s each on 16 vCPUs (AMD EPYC, Intel Xeon).", "rev-vdW-DF2 single point on a slab in our DFT code, with a search for lower electronic states, 4 runs (140 to 161 atoms): 36 to 597 s each on 16 vCPUs (AMD EPYC).", "a search for a fragment's poses with the learned potential PET-MAD (105 atoms): 1,780 s on 16 vCPUs (AMD EPYC).", "a search for a fragment's poses among spectators with the learned potential PET-MAD (161 atoms): 2,265 s on 16 vCPUs (Intel Xeon).", "r²SCAN+rVV10 single point on a slab in our DFT code, with a search for lower electronic states, 2 runs (140 to 161 atoms): 307 to 547 s each on 16 vCPUs (Intel Xeon).", "optB88-vdW single point on a slab in our DFT code, with a search for lower electronic states, 2 runs (140 to 161 atoms): 82 to 178 s each on 16 vCPUs (AMD EPYC, Intel Xeon).", "RPBE single point on a slab in our DFT code, with a search for lower electronic states, 2 runs (140 to 161 atoms): 67 to 72 s each on 16 vCPUs (AMD EPYC, Intel Xeon).", "rev-vdW-DF2 force constants of an adsorbate by finite differences in our DFT code, 4 runs (161 atoms): 607 to 2,261 s each on 16 vCPUs (AMD EPYC, Intel Xeon)."]}